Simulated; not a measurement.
{"formula": "KAlF4", "space_group": "P2_1/m", "property": "dielectric response", "method": {"name": "r²SCAN perturbation theory, at 0 K", "program": "dft", "known_error": "In our tests against measurements, in r²SCAN, electronic permittivities of main-group and closed-shell compounds were typically 4% too high (65 crystals), and static ones under 20 were 4% off (85, mostly measured at room temperature)."}, "notes": ["The indices and the reflectance, at normal incidence, hold well below the gap and above the vibrations, and the polarisability is by Clausius and Mossotti's relation. A single permittivity is a mean over directions, and the single index and the reflectance follow from the mean electronic permittivity. The principal indices are listed lowest first, and the birefringence is their spread.", "Tensors have x along a and y in the plane of a and b, and a Born tensor is that of the atom at its site's listed position, with a row for each direction of the field. An element's sites are numbered in the structure's order.", "The listed frequencies are harmonic, at Γ and transverse, with each degenerate set given once. Stability away from Γ wasn't calculated.", "The remaining notes are on the crystal's structure and ground state.", "The gap of a halide in r²SCAN is typically 25 to 35% too narrow, by our tests."], "values": {"static_permittivity": 4.91, "electronic_permittivity": 1.89, "ionic_permittivity": 3.02, "refractive_index": 1.37, "principal_refractive_indices": [1.369, 1.374, 1.38], "birefringence": 0.011, "reflectance_below_the_gap": 0.025, "electronic_polarisability_Å3_per_formula_unit": 4.45, "static_permittivity_tensor": [[4.74, 0, -0.09], [0, 4.94, 0], [-0.09, 0, 5.03]], "electronic_permittivity_tensor": [[1.88, 0, 0], [0, 1.9, 0], [0, 0, 1.89]], "born_charges_e": [{"site": "K1", "mean": 1.17, "tensor": [[1.18, 0, 0.02], [0, 1.2, 0], [0.02, 0, 1.12]]}, {"site": "K2", "mean": 1.17, "tensor": [[1.18, 0, 0.02], [0, 1.21, 0], [0.02, 0, 1.1]]}, {"site": "Al1", "mean": 2.88, "tensor": [[2.71, 0.04, -0.06], [0.02, 2.97, -0.02], [-0.06, 0.07, 2.96]]}, {"site": "Al2", "mean": 2.88, "tensor": [[2.73, 0.08, -0.09], [0.02, 2.97, 0.04], [-0.09, -0.03, 2.95]]}, {"site": "F1", "mean": -1.03, "tensor": [[-0.77, 0, -0.03], [0, -1.59, 0], [-0.03, 0, -0.72]]}, {"site": "F2", "mean": -1.02, "tensor": [[-0.76, 0, -0.01], [0, -1.6, 0], [-0.01, 0, -0.71]]}, {"site": "F3", "mean": -1.03, "tensor": [[-0.79, -0.04, 0.25], [-0.04, -0.73, -0.01], [0.25, -0.01, -1.56]]}, {"site": "F4", "mean": -1.0, "tensor": [[-1.17, -0.04, -0.1], [-0.05, -0.93, -0.02], [-0.1, -0.01, -0.9]]}, {"site": "F5", "mean": -1.0, "tensor": [[-1.17, -0.05, -0.08], [-0.06, -0.93, -0.01], [-0.08, -0.02, -0.89]]}], "infrared_active_frequencies_cm-1": [94, 118, 133, 140, 140, 143, 145, 151, 172, 175, 219, 224, 226, 234, 248, 252, 265, 277, 281, 292, 300, 310, 324, 329, 357, 368, 409, 514, 527, 554, 556, 561, 561, 571, 572, 673, 684, 686, 697], "permittivity_that_each_adds": [0.01, 0.0, 0.16, 0.0, 0.32, 0.11, 0.42, 0.04, 0.0, 0.01, 0.0, 0.04, 0.03, 0.05, 0.0, 0.04, 0.0, 0.02, 0.0, 0.0, 0.0, 0.0, 0.65, 0.61, 0.03, 0.01, 0.02, 0.0, 0.0, 0.0, 0.04, 0.12, 0.02, 0.01, 0.09, 0.0, 0.0, 0.09, 0.08], "other_optical_frequencies_cm-1": [43, 59, 65, 86, 112, 117, 152, 162, 172, 186, 195, 240, 244, 249, 256, 258, 259, 343, 349, 354, 362, 364, 427, 435, 439, 445, 528, 593, 594, 633], "highest_polar_longitudinal_frequency_cm-1": 787}, "structure": {"cell": {"a": 6.411, "b": 7.239, "c": 7.344, "beta": 106.63}, "sites": [["K", "2e", 0.4458, 0.25, 0.3619], ["K", "2e", 0.4629, 0.25, 0.8643], ["Al", "2a", 0, 0, 0], ["Al", "2c", 0, 0, 0.5], ["F", "2e", 0.9471, 0.25, 0.9624], ["F", "2e", 0.9549, 0.25, 0.5138], ["F", "4f", 0.0052, 0.0266, 0.2513], ["F", "4f", 0.2841, 0.0333, 0.5768], ["F", "4f", 0.2822, 0.039, 0.064]], "relaxed_in": "r²SCAN", "starting_structure": "a measured one from the Crystallography Open Database"}, "ground_state": {"method": "r²SCAN", "program": "dft", "energy_above_hull_meV_per_atom": 0, "magnetic_order": "none"}, "notes_on_the_results": {"notes": ["Of the 3.02 that the ions add to the mean permittivity, 0.65 comes from the vibration at 324 cm⁻¹ (kinetic energy 54% Al and 46% F), 0.61 from that at 329 cm⁻¹ (51% Al and 49% F) and 0.42 from that at 145 cm⁻¹ (70% K and 25% F). The lowest vibration that adds 0.1 or more is at 133 cm⁻¹ (60% K, 29% F and 11% Al), and adds 0.16. The polar vibrations' mean frequency, weighted by what each adds and taken over inverse squares, is 209 cm⁻¹.", "The lowest optical vibration's kinetic energy is 58% F and 42% K, and the highest one's 62% Al and 38% F.", "The structure's symmetry forbids piezoelectricity."]}, "run_times": {"this_property": ["r²SCAN DFPT Γ-point phonons, permittivity and Born charges with their ground state (24 atoms, 30 k-points, further k-points of its own for the field's response): 58 s on 16 vCPUs (Intel Xeon)."]}}